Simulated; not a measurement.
{"formula": "SrNb2O6", "space_group": "P-31m", "property": "Bader charges", "method": {"name": "r²SCAN, with Bader's analysis of the density", "program": "our DFT code", "known_error": "In our tests on over 100 crystals, our DFT code's and VASP's mean charges of an element differed by 0.01 e in the median, and by about 0.3 e at most, in perchlorates, where our DFT code's match a calculation with all the electrons."}, "notes": ["A Bader charge is not an oxidation state: in a salt it's usually smaller, and in an alloy it also counts how the atoms share the space.", "Our own script averages the atoms' charges, and gives any maximum of the density on a bond between two like atoms of a non-metal or metalloid to those atoms.", "The remaining notes are on the crystal's structure and ground state.", "In a wide-gap oxide of Ti, V, Nb, Ta, Mo or W, the gap in r²SCAN is typically 0 to 15% below the measured edge of absorption, by our tests."], "values": {"mean_charges_e": {"Sr": 1.72, "Nb": 2.86, "O": -1.24}, "mean_basin_volumes_Å3": {"Sr": 17.8, "Nb": 8.9, "O": 15.7}}, "structure": {"cell": {"a": 5.314, "c": 5.299}, "sites": [["Sr", "1a", 0, 0, 0], ["Nb", "2d", "1/3", "2/3", 0.5], ["O", "6k", 0.3817, 0, 0.293]], "relaxed_in": "r²SCAN", "starting_structure": "a calculated one from the Alexandria database"}, "ground_state": {"method": "r²SCAN", "program": "our DFT code", "energy_above_hull_meV_per_atom": 34, "magnetic_order": "none"}, "notes_on_the_results": {"notes": ["The remaining notes are on the crystal's structure and ground state.", "The crystal lies 34 meV per atom above another structure of this formula, a measured one (COD 1530911) in space group P2_1/c."]}, "run_times": {"this_property": ["Our DFT code, r²SCAN single point with Bader charges (9 atoms, 7×7×7 k-mesh): 10 s on 4 vCPUs (AMD EPYC)."]}}